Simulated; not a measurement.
{"formula": "Mg6CrO8", "space_group": "Fm-3m", "property": "band gap and magnetic moments under pressure", "method": {"name": "r²SCAN+U (U = 1 eV on Cr), from cells of slightly less and more volume with the shape and atoms relaxed, at 0 K", "program": "dft", "known_error": "In our tests of r²SCAN on nine mostly stiff crystals without moments, the gap's dE/d ln V was on average 1.0 eV from the measured one and its dE/dP 7 meV per GPa, though a soft crystal's error per GPa can be many times that, and those tests say nothing of a magnet's slopes."}, "notes": ["The remaining notes are on the crystal's structure and ground state.", "r²SCAN+U can choose the wrong magnetic order, or give one to a crystal that really has none."], "caution": "Some of these results are doubtful; see the notes after them.", "structure": {"cell": {"a": 8.378}, "sites": [["Mg", "24d", 0, 0.25, 0.25], ["Cr", "4a", 0, 0, 0], ["O", "8c", 0.25, 0.25, 0.25], ["O", "24e", 0.2294, 0, 0]], "relaxed_in": "r²SCAN+U (U = 1 eV on Cr)", "starting_structure": "a calculated one from the Alexandria database"}, "values": {"gap_slope_with_pressure_meV_per_GPa": -2.7, "gap_slope_with_log_volume_eV": 0.42, "least_direct_gap_slope_with_log_volume_eV": 0.14, "log_moment_slope_with_log_volume": 0.15, "hydrostatic_bulk_modulus_GPa": 151}, "ground_state": {"method": "r²SCAN+U", "program": "dft", "energy_above_hull_meV_per_atom": 26, "band_gap_eV": 0.97, "magnetic_order": "ferromagnetic", "kind_of_order_is_decided_in_this_method": false}, "notes_on_the_results": {"notes": ["With 2% less and more volume (steps of 0.02 in ln V), and the shape and atoms relaxed, in the same magnetic order, the pressure changes by +3.15 and −2.91 GPa, which is a bulk modulus of 151 GPa.", "The r²SCAN+U gap changes by −9 meV when squeezed and by +8 meV when stretched, so dE/d ln V is 0.42 eV and dE/dP is −2.7 meV per GPa.", "The least direct gap changes by −3 meV when squeezed and by +3 meV when stretched, so its dE/d ln V is 0.14 eV and its dE/dP is −0.9 meV per GPa.", "The integral of the spin density's size, which is 0.15 μB per atom, changes by −0.30% when squeezed and by +0.31% when stretched, so d ln m/d ln V is 0.15. The net moment doesn't change.", "Its elastic constants didn't settle whether the structure is mechanically stable, and these results are for it with its symmetry kept.", "A slope of under 1 eV in the volume is within the method's error, so even its sign is unsure.", "The remaining notes are on the crystal's structure and ground state.", "The magnetic order is undecided, since the lowest states are too close to rank with confidence.", "The gap depends on the order: in r²SCAN+U and on the same k-points, another state, with opposed spins and no net moment, has a gap that is 0.12 eV wider.", "In our tests on oxides of tetravalent or pentavalent Cr, so narrow a gap in r²SCAN with a U was typically a quarter of HSE06's. So it may be several times too narrow, though the only one that we could set against measurement was too wide."]}, "run_times": {"this_property": ["r²SCAN+U relaxation in a fixed cell, 5 runs (15 atoms, 7×7×7 k-mesh, spin-polarised): from 12 s (1 step) to 17 s (3 steps) on 16 vCPUs (AMD EPYC), summing to 71 s.", "r²SCAN+U single point with band energies, 3 runs (15 atoms, 7×7×7 k-mesh, spin-polarised): from 10 s to 12 s (both of those: bands at 38 k-points) on 16 vCPUs, summing to 33 s.", "Together these used 28 vCPU-minutes."]}}